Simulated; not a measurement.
{"material": "amorphous Hf₂Si₂O₅N₂", "defect": "electrons trapped by the film itself, singly and as a closed-shell pair", "method": "These results are calculated by density functional theory, in the hybrid HSE06 unless a key names another functional. The film is modelled by 6 periodic cells, with no surface, which were chosen from 12 for a low energy, a wide gap and few dangling bonds. First the learned potential PET-MAD-S 1.6 quenched them from the melt at about 70 K/ps, with springs to keep hot anions from pairing. r²SCAN then aged each by keeping whichever of over 100 local disturbances lowered it, and r²SCAN+rVV10 relaxed it to zero stress. Plain r²SCAN then relaxed its atoms once more. Each site is one cell, with the deepest trap that was found in it at each charge. A pair can lie elsewhere than a single carrier, or switch several bonds, so U needn't be one trap's. Our plane-wave PAW DFT code relaxed each charge at fixed volume and spin, first in r²SCAN (500 eV) from distorted starts and from the neighbouring charges' structures, and then in HSE06 (450 eV) from the best of those, at Γ. Spin–orbit coupling and zero-point motion are left out. Charged cells have Kumagai and Oba's correction, and vertical levels that of Gake et al., both in our own code, with the film's dielectric constants from perturbation theory in r²SCAN, at Γ in one to three of its cells.", "known_error": "In our tests, mostly on vacancies, H and main-group guests in oxides and nitrides, a site's thermodynamic level in HSE06 moved by 0.05 eV in VASP at the same structures (root mean square), by 0.2 in a cell four times as large, and by 0.2 with 60% more starts, which moved a mean of six sites by 0.1. Most hardly moved, and a few by 1 eV or more. Those starts moved HSE06's vertical levels by 0.4 eV, and formation energies in both HSE06 and r²SCAN by 0.2, apart from two sites in Si₃N₄. Where we compared them, HSE06's gaps of such cells lay from about 1.5 eV under measured ones (SiO₂ and AlN) to about 1 over (Nb₂O₅), so whether a level near an edge is in a real film's gap isn't settled.", "check_against_measurements": "We found no measured level of an identified defect in an amorphous nitride. In HSE06, eleven vertical levels in amorphous oxides were 0.9 eV from measured absorption, photoemission and detrapping energies (root mean square), which misses our bar of 0.6, though an absorption also has the attraction that these leave out. The error in a change was 1.2 eV, against 2.1 for predicting none. HSE06's thermodynamic levels in two silicate glasses failed against redox potentials in melts: under 80% of pairs were in order, and changes were worse than predicting none. A melt compensates each charge and these cells don't, and the errors follow the defect's charge, by about 1 eV for each unit.", "definitions": "A level is the Fermi level at which two relaxed charges are equal in energy, whatever barrier lies between them. A vertical level keeps the atoms of its first charge, and has no attraction between electron and hole. Each method's edges are its own highest filled and lowest empty levels of the same cell with nothing added. They can be tail states, and they and the film's own traps can lie on the miscoordinated atoms that a fast quench leaves. U is the level at which a charge gains an electron less that at which it loses one. A carrier counts as spread if under about half of it lies in a sphere of 15 atoms' volume. So small a cell can't hold a shallow, hydrogen-like state. A state with no unpaired electron is spin-restricted. Each method has its own state of each charge, which is the lowest that it found, except that one with a spread carrier has to be 0.7 eV lower to count. Charges that weren't tried can be lower, as the film itself can trap further carriers. A bond is any contact within 0.45 Å of the covalent radii's sum that no third atom bridges at over 80°. An atom's spin or share is that in its Voronoi cell.", "charges_tried": ["0", "−1", "−2"], "site": "1 of 6", "the_host_cells_atoms_by_number_of_bonds_in_r2scan": {"Hf": {"5": 2, "6": 12, "7": 4, "8": 2}, "N": {"3": 13, "4": 7}, "O": {"2": 14, "3": 32, "4": 4}, "Si": {"4": 19, "5": 1}}, "structure_before_relaxing_made_from_the_r2scan_host": {"lattice_angstrom": [[10.863, -0.011, -0.057], [-0.015, 11.334, -0.1], [-0.055, -0.101, 10.907]], "positions_angstrom": {"Hf1": [5.56, 5.99, 1.09], "Hf2": [10.49, 3.2, 0.88], "Hf3": [9.52, 10.22, 4.13], "Hf4": [1.74, 9.05, 3.22], "Hf5": [0.62, 1.36, 3.34], "Hf6": [0.44, 8.53, 8.6], "Hf7": [5.23, 2.88, 7.37], "Hf8": [8.93, 10.75, 7.78], "Hf9": [5.59, 2.89, 0.11], "Hf10": [8.07, 7.49, 9.51], "Hf11": [2.62, 6.98, -0.05], "Hf12": [9.38, 11.02, 0.49], "Hf13": [0.85, 6.94, 5.87], "Hf14": [4.26, 0.03, 8.98], "Hf15": [10.67, 5.39, 9.51], "Hf16": [6.47, 11.1, 5.69], "Hf17": [3.27, 2.99, 2.27], "Hf18": [4.59, 8.29, 8.82], "Hf19": [2.56, 3.46, 9.36], "Hf20": [7.2, 9.18, 2.26], "N21": [7.0, 2.75, 9.11], "N22": [5.1, 4.14, 2.03], "N23": [2.23, 5.58, 9.17], "N24": [4.67, 9.85, 10.13], "N25": [9.68, 6.85, 2.06], "N26": [2.04, 5.26, 6.29], "N27": [10.22, 7.36, 10.27], "N28": [6.91, 11.38, 7.78], "N29": [9.02, 3.53, 5.25], "N30": [5.99, 0.71, 10.44], "N31": [1.25, 2.93, 7.61], "N32": [9.37, 4.76, 0.18], "N33": [6.93, 4.03, 6.92], "N34": [4.03, 9.88, 7.51], "N35": [10.29, 5.86, 4.64], "N36": [5.71, 10.43, 1.79], "N37": [9.92, 0.91, 4.51], "N38": [3.99, 7.01, 7.16], "N39": [10.77, 8.49, 4.27], "N40": [1.44, 8.73, 6.78], "O41": [5.97, 8.06, 5.44], "O42": [4.52, 6.98, 10.51], "O43": [7.49, 5.12, 2.25], "O44": [2.63, 1.54, 3.88], "O45": [8.59, 0.45, 9.8], "O46": [7.48, 9.78, 0.13], "O47": [3.98, 4.35, 7.9], "O48": [4.36, 6.35, 4.48], "O49": [6.58, 3.48, 4.19], "O50": [6.21, 7.43, 2.85], "O51": [7.31, 10.29, 3.91], "O52": [8.21, 5.63, 8.79], "O53": [10.8, 1.52, 9.41], "O54": [7.52, 6.92, 0.5], "O55": [7.28, 5.79, 4.95], "O56": [7.12, 2.6, 1.53], "O57": [4.32, 2.18, 9.01], "O58": [5.87, 4.69, 10.51], "O59": [2.36, 0.46, 9.53], "O60": [0.76, 3.68, 10.27], "O61": [2.21, 8.35, 9.6], "O62": [2.5, 11.21, 5.72], "O63": [3.27, 2.7, 5.91], "O64": [0.99, 5.91, 0.66], "O65": [4.84, 1.06, 6.47], "O66": [6.5, 8.06, 8.6], "O67": [8.31, 7.91, 4.08], "O68": [3.19, 10.23, 2.58], "O69": [10.83, 6.69, 7.71], "O70": [9.93, 1.3, 1.49], "O71": [3.46, 3.32, 0.24], "O72": [1.38, 2.49, 1.76], "O73": [0.21, 10.65, 8.16], "O74": [9.12, 9.87, 2.11], "O75": [4.37, 1.33, 1.89], "O76": [9.16, 8.94, 8.51], "O77": [7.44, 1.4, 5.53], "O78": [3.6, 6.52, 1.88], "O79": [3.47, 8.83, 5.09], "O80": [0.75, 3.29, 4.92], "O81": [4.76, 11.59, 4.2], "O82": [8.56, 10.22, 5.97], "O83": [10.22, 3.71, 2.81], "O84": [2.68, 4.52, 3.42], "O85": [9.56, 3.7, 8.35], "O86": [0.22, 10.55, 10.66], "O87": [1.2, 8.28, 1.44], "O88": [1.98, 7.05, 3.89], "O89": [0.59, 10.74, 3.11], "O90": [9.6, 1.49, 7.09], "Si91": [9.81, 7.2, 3.74], "Si92": [3.15, 6.04, 3.4], "Si93": [1.84, 3.57, 6.14], "Si94": [4.4, 7.53, 5.61], "Si95": [0.8, 0.15, 9.53], "Si96": [2.78, 9.71, 6.39], "Si97": [9.0, 1.84, 5.51], "Si98": [4.45, 11.24, 2.57], "Si99": [10.89, 7.21, 0.93], "Si100": [6.84, 7.2, 4.36], "Si101": [6.62, 3.7, 2.58], "Si102": [10.59, 2.44, 8.05], "Si103": [8.58, 5.79, 1.21], "Si104": [3.05, 5.69, 7.61], "Si105": [5.96, 10.59, 0.13], "Si106": [7.14, 1.05, 9.25], "Si107": [7.87, 4.06, 8.36], "Si108": [10.3, 4.21, 4.35], "Si109": [3.53, 1.07, 5.26], "Si110": [7.45, 4.24, 5.35]}}, "gap_in_hse06_ev": 4.63, "gap_in_r2scan_ev": 3.72, "levels": [{"charges": "0/−1", "above_valence_edge_in_hse06_ev": 4.15, "below_conduction_edge_in_hse06_ev": 0.49, "above_valence_edge_in_r2scan_ev": 3.49}, {"charges": "−1/−2", "above_valence_edge_in_hse06_ev": 4.23, "below_conduction_edge_in_hse06_ev": 0.41, "above_valence_edge_in_r2scan_ev": 3.63}, {"charges": "0/−2", "above_valence_edge_in_hse06_ev": 4.19, "below_conduction_edge_in_hse06_ev": 0.45, "above_valence_edge_in_r2scan_ev": 3.56}], "vertical_levels": [{"from_charge": "−1", "to_charge": "0", "above_valence_edge_in_hse06_ev": 3.0, "below_conduction_edge_in_hse06_ev": 1.64}, {"from_charge": "−2", "to_charge": "−1", "above_valence_edge_in_hse06_ev": 3.25, "below_conduction_edge_in_hse06_ev": 1.38}], "u_by_charge_in_hse06_ev": {"−1": 0.08}, "states_in_hse06": [{"charge": "0", "unpaired_electrons": 0, "lowest_of_the_charges_tried_at_fermi_levels": "below 4.15 eV", "unpaired_electrons_tried_in_either_method": [0], "starts": {"HSE06": 1, "r²SCAN": 3}, "largest_force_ev_per_angstrom": 0.034}, {"charge": "−1", "unpaired_electrons": 1, "carriers": "bound", "lowest_of_the_charges_tried_at_fermi_levels": "above 4.15 eV and below 4.23 eV", "correction_included_in_hse06_ev": 0.15, "atoms_with_most_spin": [{"atom": "Hf7", "spin": 0.39, "bonds": "O at 2.08, O at 2.09, O at 2.10, N at 2.13, N at 2.35, O at 2.66 Å"}, {"atom": "Hf14", "spin": 0.15, "bonds": "N at 2.05, N at 2.08, O at 2.08, O at 2.17, N at 2.36, O at 2.59, N at 2.75 Å"}], "other_minima": [{"uncorrected_energy_over_this_in_hse06_ev": 0.08, "unpaired_electrons": 1}], "unpaired_electrons_tried_in_either_method": [1], "starts": {"HSE06": 6, "r²SCAN": 14}, "largest_force_ev_per_angstrom": 0.027, "relaxed_positions_of_atoms_that_moved_over_0.15_angstrom": {"Hf7": [5.33, 2.78, 7.5], "Hf14": [4.38, 0.1, 8.88], "O57": [4.24, 2.25, 9.18]}}, {"charge": "−2", "unpaired_electrons": 0, "carriers": "bound", "lowest_of_the_charges_tried_at_fermi_levels": "above 4.23 eV", "correction_included_in_hse06_ev": 0.56, "trapped_pairs": [{"what": "a pair of electrons", "mainly_on": [{"atom": "Hf15", "share": 0.24, "bonds": "O at 2.12, O at 2.16, O at 2.18, N at 2.34, N at 2.37, N at 2.41, O at 2.58, O at 2.85 Å"}, {"atom": "Hf6", "share": 0.18, "bonds": "O at 2.04, O at 2.06, N at 2.20, O at 2.29, N at 2.30, O at 2.32 Å"}, {"atom": "Hf11", "share": 0.16, "bonds": "O at 1.99, O at 2.06, O at 2.09, N at 2.14, O at 2.31, O at 2.50 Å"}]}], "unpaired_electrons_tried_in_either_method": [0], "starts": {"HSE06": 1, "r²SCAN": 17}, "largest_force_ev_per_angstrom": 0.022, "relaxed_positions_of_atoms_that_moved_over_0.15_angstrom": {"Hf6": [0.49, 8.34, 8.74], "Hf15": [10.87, 5.52, 9.58], "N23": [2.37, 5.51, 9.16], "N27": [10.0, 7.58, 10.38], "O61": [2.39, 8.48, 9.54], "O76": [9.14, 8.81, 8.34], "O86": [0.3, 10.69, 10.79]}}]}